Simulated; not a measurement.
{"formula": "Ti6SnBi", "space_group": "Amm2", "property": "Bader charges", "method": {"name": "r²SCAN, with Bader's analysis of the density", "program": "our DFT code", "known_error": "In our tests on over 100 crystals, our DFT code's and VASP's mean charges of an element differed by 0.01 e in the median, and by about 0.3 e at most, in perchlorates, where our DFT code's match a calculation with all the electrons."}, "notes": ["Sites are numbered by element in the order of the structure's list, and are given only where an element's atoms differ by 0.05 e or more.", "A Bader charge is not an oxidation state: in a salt it's usually smaller, and in an alloy it also counts how the atoms share the space.", "Our own script averages the atoms' charges, and gives any maximum of the density on a bond between two like atoms of a non-metal or metalloid to those atoms.", "Electrons between the atoms, as in an electride, count as an atom's unless the density has a maximum there.", "The values leave out spin–orbit coupling.", "The remaining notes are on the crystal's structure and ground state.", "r²SCAN can give a metal moments that are too large, or that the real one lacks, and can choose the wrong order."], "caution": "The crystal's structure or ground state is in some doubt; see the notes after the results.", "values": {"mean_charges_e": {"Ti": 0.55, "Sn": -1.7, "Bi": -1.59}, "charges_of_unlike_sites_e": {"Ti1": 0.62, "Ti2": 0.67, "Ti3": 0.47, "Ti4": 0.53}, "mean_basin_volumes_Å3": {"Ti": 14.6, "Sn": 28.9, "Bi": 30.0}}, "structure": {"cell": {"a": 4.764, "b": 6.264, "c": 9.839}, "sites": [["Ti", "2a", 0, 0, 0], ["Ti", "2b", 0.5, 0, 0.2551], ["Ti", "4d", 0, 0.239, 0.7169], ["Ti", "4e", 0.5, 0.2321, 0.5347], ["Sn", "2a", 0, 0, 0.4562], ["Bi", "2b", 0.5, 0, 0.7975]], "relaxed_in": "r²SCAN", "starting_structure": "a calculated one from the Alexandria database"}, "ground_state": {"method": "r²SCAN", "program": "our DFT code", "energy_above_hull_meV_per_atom": 15, "magnetic_order": "antiferromagnetic"}, "notes_on_the_results": {"notes": ["The remaining notes are on the crystal's structure and ground state.", "Another structure of this formula, one from OQMD in space group Pm-3, lies 12 meV per atom below the crystal."]}, "run_times": {"this_property": ["Our DFT code, r²SCAN single point with Bader charges (16 atoms, 336 k-points, spin-polarised): 2.5 min on 16 vCPUs (AMD EPYC)."]}}